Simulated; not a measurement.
{"series": "Re adatoms on faces of Nb", "what_changes": "the face", "about": "These values are gathered from the members' own records, and the series may have further members that aren't given here. A pair of members is compared in the methods that have both. The methods disagree on it if two put it in opposite orders, each by more than any stated margin, and it's otherwise too close to tell if one is within that margin. Signs are counted likewise. A percentage is null where the mean size is within the margin. Agreement between methods doesn't show that they're right.", "quantities": [{"quantity": "barrier for hopping, in the easiest direction, in eV", "methods_and_checks": ["Plane-wave PAW in the DFT code. Sites and paths were searched on a learned potential that was corrected to each member's first method, and were converged in every semilocal one, while any hybrid's values are single points. A barrier for hopping is the highest saddle on the lowest route that was found from the adatom's lowest site to a copy of it, less that site's energy. On flat faces, mostly of metals, r²SCAN+rVV10's barriers have a median error of 26% against 87 measurements, which misses our mark of 20%."], "members": [{"member": "Nb(100)", "r²SCAN+rVV10": 1.528, "PBEsol": 1.553, "RPBE": 1.573}, {"member": "Nb(110)", "r²SCAN+rVV10": 0.618, "PBEsol": 0.638, "RPBE": 0.59}], "agreement": {"margin": 0.02, "all methods": {"on_each_member's_sign": {"agree": 2, "disagree": 0}, "on_each_pair's_order": {"agree": 1, "disagree": 0}}, "PBEsol against r²SCAN+rVV10": {"on_each_member's_sign": {"agree": 2, "disagree": 0}, "on_each_pair's_order": {"agree": 1, "disagree": 0}, "mean_difference": 0.0225, "mean_absolute_difference_as_percent_of_the_mean_size": 2.1, "mean_absolute_difference_in_changes_between_members_as_percent_of_their_mean_size": 0.5}, "RPBE against r²SCAN+rVV10": {"on_each_member's_sign": {"agree": 2, "disagree": 0}, "on_each_pair's_order": {"agree": 1, "disagree": 0}, "mean_difference": 0.0085, "mean_absolute_difference_as_percent_of_the_mean_size": 3.4, "mean_absolute_difference_in_changes_between_members_as_percent_of_their_mean_size": 8.0}}}, {"quantity": "adsorption energy, in eV", "methods_and_checks": ["Plane-wave PAW in the DFT code. Sites and paths were searched on a learned potential that was corrected to each member's first method, and were converged in every semilocal one, while any hybrid's values are single points. An adsorption energy is from the clean slab and the free atom, and is negative where the atom binds. Against 26 measured adsorption energies of metal atoms, nearly all on metals, r²SCAN+rVV10's median error is 26% (0.53 eV; always guessing the measured median gives 15%), and it binds too strongly in 21. That misses our mark of 10%."], "members": [{"member": "Nb(100)", "r²SCAN+rVV10": -7.832, "PBEsol": -8.677, "RPBE": -7.114}, {"member": "Nb(110)", "r²SCAN+rVV10": -6.308, "PBEsol": -6.995, "RPBE": -5.685}], "agreement": {"margin": 0.02, "all methods": {"on_each_member's_sign": {"agree": 2, "disagree": 0}, "on_each_pair's_order": {"agree": 1, "disagree": 0}}, "PBEsol against r²SCAN+rVV10": {"on_each_member's_sign": {"agree": 2, "disagree": 0}, "on_each_pair's_order": {"agree": 1, "disagree": 0}, "mean_difference": -0.766, "mean_absolute_difference_as_percent_of_the_mean_size": 10.8, "mean_absolute_difference_in_changes_between_members_as_percent_of_their_mean_size": 10.4}, "RPBE against r²SCAN+rVV10": {"on_each_member's_sign": {"agree": 2, "disagree": 0}, "on_each_pair's_order": {"agree": 1, "disagree": 0}, "mean_difference": 0.671, "mean_absolute_difference_as_percent_of_the_mean_size": 9.5, "mean_absolute_difference_in_changes_between_members_as_percent_of_their_mean_size": 6.2}}}]}